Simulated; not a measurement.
{"formula": "Na4P2Se6", "space_group": "Cmce", "property": "band gap", "method": {"name": "HSE06, without phonons or spin–orbit coupling, but for the values that name the coupling", "program": "dft", "known_error": "In our tests on 150 semiconductors to which it gave 1 to 4 eV, HSE06 missed the measured gap by 0.3 eV on average, and was up to about 1 eV too narrow in ionic ones."}, "notes": ["HSE06's band edges were sought on its k-mesh, at points where the ground state's bands lie at or near their edges, and where its own levels pointed to a narrower gap. So a place that symmetry doesn't fix is usually taken from those bands, and is only rough.", "Coordinates of k are in the reciprocal axes of the conventional cell."], "structure": {"cell": {"a": 11.705, "b": 13.168, "c": 7.952}, "sites": [["Na", "8e", 0.25, 0.0277, 0.25], ["Na", "8f", 0, 0.1849, 0.6541], ["P", "8f", 0, 0.0792, 0.0528], ["Se", "8f", 0, 0.0548, 0.3255], ["Se", "16g", 0.1549, 0.1551, 0.964]], "relaxed_in": "r²SCAN+rVV10", "starting_structure": "a calculated one from the Materials Project"}, "values": {"band_gap_eV": 2.92, "gap_type": "indirect", "valence_top_at": "zone-boundary point k = (0, 1, 0)", "conduction_bottom_at": "near k = (0, 1, 0.33)", "least_direct_gap_eV": 3.0, "least_direct_gap_at": "near k = (0, 1, 0.33)", "band_gap_with_spin_orbit_eV": 2.89}, "ground_state": {"method": "r²SCAN+rVV10", "program": "dft", "energy_above_hull_meV_per_atom": 0, "band_gap_eV": 2.32, "magnetic_order": "none"}, "notes_on_the_results": {"notes": ["At their nearest, the two edges' k-points lie 0.26 Å⁻¹ apart.", "The gap with spin–orbit coupling is HSE06's, less the 0.03 eV that the coupling takes from the gap in r²SCAN on this structure."]}, "run_times": {"this_property": ["HSE06 single point with band energies (24 atoms, 3×3×3 k-mesh, bands at 6 k-points): 55 s on 32 vCPUs (Intel Xeon).", "r²SCAN single point, 2 runs (24 atoms): 18 s (3×3×3 k-mesh) and 48 s (105 k-points) on 4 vCPUs (Intel Xeon).", "r²SCAN single point with band energies (24 atoms, 3×3×3 k-mesh, bands at 36 k-points): 28 s on 4 vCPUs (AMD EPYC 9R45).", "r²SCAN single point with band energies, 2 runs (24 atoms, 3×3×3 k-mesh): 8 s (bands at 15 k-points) and 19 s (bands at 23 k-points) on 16 vCPUs (AMD EPYC).", "r²SCAN+SOC single point with band energies (24 atoms, 3×3×3 k-mesh, with a search for the band edges over many further k-points): 32 s on 16 vCPUs (AMD EPYC).", "Together these used 51 vCPU-minutes.", "Of these, the runs added for a study of the band edges with spin–orbit coupling (methods run: r²SCAN, r²SCAN+SOC) used 22 vCPU-minutes.", "A calculation may also rest on runs that weren't added for it."]}}